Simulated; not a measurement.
{"formula": "LiSr2CuAs2", "space_group": "P-6m2", "property": "spin–orbit splittings at the band edges", "method": {"name": "r²SCAN with spin–orbit coupling", "program": "dft", "known_error": "In our tests on 11 semiconductors with no atom heavier than tellurium, r²SCAN's split-off energies were typically 5% under the measured ones (in Carrier and Wei, arXiv:cond-mat/0403409), while its gaps are usually too narrow, and its spin splittings have had only one test against measurement (Sakano et al., arXiv:1205.3005)."}, "notes": ["The bands, and so the gap, were made self-consistent with spin–orbit coupling, with no atom moved."], "values": {"r²SCAN_gap_without_the_coupling_eV": 0.86, "r²SCAN_gap_with_the_coupling_eV": 0.82, "valence_top_at": "Γ", "conduction_bottom_at": "Γ", "valence_spin_splitting_meV": 0, "valence_spin_splitting_coefficient_α_eV_Å": "under 0.05", "conduction_spin_splitting_meV": 0, "conduction_spin_splitting_coefficient_α_eV_Å": "under 0.05"}, "structure": {"cell": {"a": 4.347, "c": 8.392}, "sites": [["Li", "1a", 0, 0, 0], ["Sr", "2h", "1/3", "2/3", 0.2503], ["Cu", "1f", "2/3", "1/3", 0.5], ["As", "1b", 0, 0, 0.5], ["As", "1e", "2/3", "1/3", 0]], "relaxed_in": "r²SCAN", "starting_structure": "a calculated one from the Open Quantum Materials Database"}, "ground_state": {"method": "r²SCAN", "program": "dft", "energy_above_hull_meV_per_atom": 15, "magnetic_order": "none"}, "notes_on_the_results": {"notes": ["Without the coupling, neither edge is a threefold level that lies clear of the other bands, so no split-off energy is given.", "Spins at the valence edge: the band's two branches lie within 1 meV of each other. Near Γ they have no splitting that is linear in k, or one with a coefficient under 0.05 eV Å. The fit gives about 0.024, which is too small to be resolved here.", "Spins at the conduction edge: the band's two branches lie within 1 meV of each other. Near Γ they have no splitting that is linear in k, or one with a coefficient under 0.05 eV Å.", "The remaining notes are on the crystal's structure and ground state.", "At its size, the gap in r²SCAN is typically 20 to 40% too narrow, by our tests, and can be under half the real one."]}, "run_times": {"this_property": ["r²SCAN+SOC single point with band energies (6 atoms, 144 k-points, with a search for the band edges over many further k-points): 30 s on 16 vCPUs (Intel Xeon)."]}}